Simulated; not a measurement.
{"film": "Co", "face": "Co(0001)", "precursor": "CoCp(CO)2", "co_reactants": ["CH3CH(CH3)OH"], "abbreviations": {"CpH": "cyclopentadiene, C5H6", "Cp": "cyclopentadienyl, C5H5"}, "about": "A calculated cycle of thermal atomic layer deposition (ALD), in growth on one face of the film itself, so it says nothing of nucleation on another material. Its values are calculated, and use a measurement only where they say so. The precursor and the process may never have been tried, and volatility wasn't calculated. * marks an adsorbed species, (g) a gas and (s) a solid. Formulas show which atoms are joined, and no multiple bonds.", "caveat": "In rev-vdW-DF2's tests of this slab with Cl, CO and an adatom, a finer k-mesh than the energies' moved an energy of adsorption by up to 0.02 eV (1.2%), a wider cell (where the site was the same) by 0.01 eV (0.7%), and more held layers by 0.02 eV (0.9%), where the percentages are of those energies' mean size. r²SCAN+rVV10 makes the clean slab a stronger magnet than rev-vdW-DF2 does (1.80 μB an atom against 1.67), and can stand apart on it: counted from CH₄ and H₂, it puts a C atom 0.67 eV higher, against at most 0.13 on the pure metals without spin.", "series": ["Thermal ALD on Co(0001) with CH3CH(CH3)OH, in which the metal's precursor changes", "Thermal ALD on Co(0001) from CoCp(CO)2, in which the co-reactant changes", "Thermal ALD from CoCp(CO)2 and CH3CH(CH3)OH, in which the film or its face changes"], "conditions": "CoCp(CO)2 at 10 Pa for 2 s, then CH3CH(CH3)OH at 100 Pa for 10 s, each followed by 5 s in vacuum.", "method": {"slab": "The slab was cut from the crystal at rev-vdW-DF2's lattice (a = 2.478, c = 4.003 Å), and is 6.0 Å thick, with its lowest 50% of atoms held. It's a magnet in rev-vdW-DF2, with up to 1.7 μB on an atom, and the learned potentials that proposed its structures take no spin.", "dft": "Plane-wave PAW DFT in our DFT code. Each adsorbed fragment and each step was calculated alone on a slab about 11 to 14 Å wide. Learned potentials proposed poses and paths, and rev-vdW-DF2 gave the structures and the adsorbates' harmonic vibrations. r²SCAN+rVV10, optB88-vdW and RPBE are single points on those. optB88-vdW is close kin to rev-vdW-DF2, so their agreement shows little. RPBE has no dispersion, and can leave a molecule unbound on those structures, which acts as a false barrier to its landing, so its kinetics means little for bulky precursors.", "network": "The steps were listed by rule: the loss of each ligand, the scissions of small fragments, chosen transfers of H and of ligands, and the ways to volatile products. A step outside that list may be faster. A metal complex or silane that any of our cycles doses is taken only in the pose in which it lands, even where a step makes it on the face. Some have a form that is lower by 0.2 to about 2 eV, so such a step can be far too slow. A larger ligand breaks down only by the one or two routes that a rough search with the learned potential PET-MAD found easiest, and takes H in one order. That choice matters: for one Ru precursor, adding other cycles' carbon fragments cut the growth 7 to 600 times, and the precursor's own deposition thousands of times.", "rates": "Harmonic transition-state theory, on the adsorbates' own modes less a saddle's lowest, with those under 50 cm⁻¹ raised to that, and ideal gases with their full entropy. There's no tunnelling, and equivalent paths count once. Diffusion and a molecule's landing in its adsorbed state are assumed to have no barrier. An atom joins or leaves a solid, with no barrier, as a bare adatom. On a flat face a lone one usually lies well above the solid, so the last ligand may leave more easily at a real step or island. A metal atom can also do so with one of the face's O, as at a kink, and in a further run with one halogen. Either can give etching, which may or may not be real. Where DFT's layers of a compound film's own elements, or of Al or Zn, gather into islands, atoms also pass straight between those and the solids, which can speed etching as well as growth, though a step's values are a lone adatom's. Other atoms first have to leave theirs.", "simulation": "Our own mean-field rate equations, with 15 sites a nm² and nothing fitted to measurements, ran from the clean face for up to 100 cycles. Residues can go on building up for thousands, so even a growth that isn't marked as still changing may later fall, or stop. By-products never return, one with a metal, Si or B but no C or H leaves no faster than its vapour pressure in that functional allows (where it isn't also a reactant, and the calculated solids and 100 Pa of O2 can make it up; RPBE's is often many powers of ten above the others', and can give false etching), and the face keeps its structure. In a cycle, residues stay on top and block the face, and a solid that their chemical potentials favour is only noted. The precursor was also run by itself, on the steps that all its cycles on this face share, and once more with its metal's carbides, nitrides, oxides and phosphides free to grow and one atomic layer of the film within reach. Any carbon of its own can also become graphite, with no barrier, in a third such run, and in no other. In those three its own O, and its N except on a nitride, are crowded as its other fragments are. No other solid has a surface of its own, so the model can miss the growth of an oxide that ends a real window. The cycles ended sooner only where they repeated exactly, or were very slow to integrate. Any others are marked as still changing if their deposit varied by over 5% plus 0.005 atoms a nm² in the last 30, unless they swing. A swing's mean can depend on the time steps. Bare foreign adatoms that are under 1e-20 a site name no solid, unless the face also holds islands of them, or bare carbon chains.", "crowding": "A fragment's binding weakens as in DFT's layers of it, or of one with the same two or more atoms other than H, and steeply beyond the densest, which a small cell can make too sharp for a large ligand. Any other, and NH3, is raised by the layer's spreading pressure times its van der Waals footprint, and if it's volatile by at most its binding. Any attraction in DFT's layers is left out, unless single atoms gather into islands. A gas with a calculated vapour pressure counts as volatile above 1e-4 Pa, a sharp switch that can itself start or stop the growth. Only this cycle's own layers lend their curves, so another cycle on this face may crowd the same fragment differently. A molecule that may lie on top of the layer takes almost no room, so one that evaporates slowly can pile up past a layer. A metal complex's saddle is raised as its reactants are, and any other by the mean of its two sides. There are no hydrogen bonds between unlike species, so NH3 and H2O are hindered too much. In 5678 of our rev-vdW-DF2 calculations of a fragment or a saddle in a layer of another, made after this rule was chosen, the mean rise was 0.52 eV, and 0.80 eV by this rule, whose mean error was 0.50 eV (77% of the rises' mean size). 40% of those layers were of O, CO, Cl or F, and 75% on pure metals. A full layer can jam, since a step's products need their whole size in it, which can give a false lack of growth. Growth can be very sensitive to those sizes: making one residue 7% smaller cut one cycle's a hundredfold, and giving fragments that differ only in H their own sizes, in place of one, moved some onsets by over 200 K, in several functionals alike. The model also assumes that H crowds only H, that bare metal atoms crowd only each other, that a co-reactant's own O, N, halogen, Si, B, Al or Zn species crowd only each other (but for O beside a halide or oxide precursor), and that all the rest crowd each other. In DFT's layers those groups do crowd each other. The assumption stands in for a real layer's defects and for reactions on top of it, so the groups' amounts can add up to more than a real face holds. One further run has a single group. Where a layer was calculated in two cells, and its lone fragment binds more strongly in the wider one than in the narrower, that gain is left out, as is any smaller repulsion."}, "checks_against_measurements": ["This model missed our pass mark against published processes (70% of each outcome right, and temperatures within 50 K, better than guessing their median and 75% in order). So did an earlier version, whose cases guided its changes. It ran at its own doses, on flat faces, and is fitted to no case, but wasn't built blind to any. Growth counted, self-limited or not, at any temperature that the paper tried, unless one foreign solid stayed favoured. The figures are rev-vdW-DF2's. Its new cases are too few for a pass. Of 6 processes that grew the metal, it grew it in 3, but all of those are just old cases with one more dose. In 6 that grew an oxide or a nitride, it grew no metal, but nothing else either. For 7 precursors, its temperatures of decomposition were a mean 219 K from the published ones (42% of the absolute temperature; +162 K with its sign), or 120 K (23%; +40 K) if their carbon can become graphite, against 85 K for guessing their median. Many of the published ones are only upper bounds, and one is disputed. On the old cases, which are no test of the changes, it grew the metal in 19 of the 24 that did (RPBE in 4, and rev-vdW-DF2 in 2 if every adsorbate crowds every other), and wrongly in 3 of the 11 that didn't. It was off by 78 K (16%; +58 K) in 18 lowest reported temperatures of growth, against 47 K for guessing, and by 267 K (50%; +255 K) in 8 of decomposition, or 126 K (24%; +37 K) with graphite, against 86 K. Temperatures outside 50 to 650 °C count as those ends, and without graphite 9 of the 15 precursors didn't decompose below 650 °C. Most of the processes that grew the metal burn the ligands of Ru, Rh or Ir, and none confirms the model's growth from a chloride, or of a silicide or an aluminide.", "The model also missed our pass mark on published processes for Co, Cu, Ni, Pt, W and four nitrides, with no silicide or aluminide among them. They were listed beforehand, but the model was then changed after runs on closely related cycles, and a few weren't calculated. In rev-vdW-DF2 it grew the metal in 13 of 15 that did (7 if every adsorbate crowds every other, and 4 in RPBE), though two of those were only a Cu precursor's own decomposition. The count stayed at 13 until more of nitrogen's steps were added, which made it 14, but that came after these results had been seen, so the gain is no test. It grew the metal in just 2 of 12 more that had been set aside as poorer tests. It grew a conducting nitride in 2 of 10 that did, and only from 450 °C. Of 28 that gave an oxide, another nitride or nothing, it wrongly grew the conductor in 11 (4 with that crowding), and nothing in 14. With O₂ or O₃ as the only co-reactant, all 12 processes of Co, Cu, Ni and W really gave oxides, but it gave the metal in 7. It was off by a mean 122 K (23% of the absolute temperature; +89 K with its sign) in 11 lowest reported temperatures of growth, most of all on the nitrides, against 79 K for guessing their median. In 11 temperatures of decomposition, many only bounds and none on Cu or Ni, it was off by 264 K (51%; +264 K), or 135 K (26%; +84 K) with graphite, against 66 K. Those figures count as 650 °C the 2 that didn't grow below that, and the 7 that didn't decompose (1 with graphite).", "Against the tabulated enthalpies of 26 whole reactions of 12 precursors (halides, carbonyls and RuO₄), for each molecule of precursor, the mean absolute error was 1.57 eV (47% of the mean size) in rev-vdW-DF2, 1.59 (47%) in r²SCAN+rVV10, 1.94 (57%) in optB88-vdW and 1.76 (52%) in RPBE. Every one was too far uphill in every method, so the methods' spread doesn't show this error. VASP repeated three of them in all but RPBE, and was a further 0.05 to 0.36 eV uphill (2% to 13% of the error). In rev-vdW-DF2, 93 differences between them of over 0.3 eV (5.1 on average) were 15% off, and 95% had the right sign. So rev-vdW-DF2 missed our pass mark (0.5 eV and 15%). For 3 that burn two precursors' ligands, the mean absolute error was 5.53 eV (8.9% of the mean size) in rev-vdW-DF2, 4.46 (7.1%) in r²SCAN+rVV10, 5.67 (9.1%) in optB88-vdW and 4.88 (7.8%) in RPBE. So rev-vdW-DF2 missed our pass mark (the same).", "Against 15 barriers of small molecules on Ru, Rh, Ir and NiAl, derived from measurements (three are those of functionals that match molecular beams, one of them RPBE), the mean absolute error was 0.41 eV (46% of the mean size) in rev-vdW-DF2, 0.50 (55%) in r²SCAN+rVV10, 0.35 (39%) in optB88-vdW and 0.16 (18%) in RPBE. On average rev-vdW-DF2 put the 7 from the gas 0.56 eV (77%) too low, the 5 splittings on the surface 0.29 eV (31%) too low and the 3 recombinations 0.28 eV (22%) too high. In rev-vdW-DF2, 29 differences between them of over 0.2 eV (0.87 on average) were 58% off, and 86% had the right sign. So rev-vdW-DF2 missed our pass mark (0.2 eV and 25%, with differences under 50% off and 85% right in sign). RPBE met it. Trends between faces are barely tested. No measured case had a halogen, a precursor or a large ligand, or was on Mo or a silicide.", "Against 9 binding energies of H, O and small molecules on Ru, Rh and Ir, derived from measurements, the mean absolute error was 0.33 eV (29% of the mean size) in rev-vdW-DF2, 0.49 (43%) in r²SCAN+rVV10, 0.33 (29%) in optB88-vdW and 0.29 (25%) in RPBE. In rev-vdW-DF2, all of them were too strong. RPBE's error is mostly that of NH₃ and two alkanes, which it binds too weakly or not at all. In rev-vdW-DF2, 7 differences between them of over 0.2 eV (0.61 on average) were 25% off, and 100% had the right sign. So rev-vdW-DF2 missed our pass mark (0.2 eV and 25%, with differences under 50% off and 85% right in sign). Trends between faces are barely tested. No measured case had a halogen, a precursor or a large ligand, or was on Mo or a compound."], "this_network": {"fragments": 77, "steps": {"with a saddle": 102, "with no saddle on their lowest proposed path": 2, "with an estimated top": 4}, "layers": 12}, "how_steps_are_given": "Each functional's list is the reaction energy and the barrier (electronic, in eV), and log10 of the rate constant per second at 200, 300 and 400 °C. All are for the bare face, and count from reactants that lie apart, so crowding changes them. A rate is the constant times each reactant's coverage, and a landing's is for one site at its dose's pressure. The bonds and the prefactor are rev-vdW-DF2's, and the prefactor goes with the electronic barrier at 300 °C. The lists of fastest steps rank only scissions, chosen transfers and desorption, and not additions or most other reverse steps, which may be faster.", "cycle": {"simulation": "rev-vdW-DF2's at 400 °C", "outcome": "no growth of Co, with solid C favoured", "route": "A closed route for one unit of film, which doesn't run at any useful rate. It's pieced together from the commonest steps in any of that simulation's cycles, with a preference for taking up a co-reactant and for ordinary by-products.", "net": {"reaction": "CoCp(CO)2(g) + 1/2 CH3CH(CH3)OH(g) → Co(s) + CpH(g) + 1/2 CH3C(CH3)O(g) + 2 CO(g)", "electronic energy, and free energy at 200, 300 and 400 °C with each gas at 1 bar, in eV": {"rev-vdW-DF2": [2.12, 0.49, 0.19, -0.11], "r²SCAN+rVV10": [2.11, 0.48, 0.18, -0.12], "optB88-vdW": [2.02, 0.39, 0.09, -0.21], "RPBE": [1.78, 0.15, -0.15, -0.45]}, "agreement": "The functionals disagree on the sign at 300 °C, where they differ by up to 0.34 eV, or 223% of its mean size.", "by_other_methods": {"about": "Enthalpy at 298 K, partly from measurement. The gases and the solid's free atoms are in each method, in Gaussians, with rev-vdW-DF2's vibrations. The atoms condense by their elements' measured enthalpies of sublimation (CRC Handbook, 2000), and a compound forms from its elements in rev-vdW-DF2. It has no spin–orbit coupling, whose lowering of a heavy atom would put deposition further downhill. No rate or simulation uses it. Against the tabulated enthalpies of 12 reductions of gaseous halides and oxides by H₂, the mean absolute error was 0.46 eV (20% of the mean size) in ωB97M-V, 0.55 (23%) in ωB97M(2) and 0.35 (15%) in CCSD(T). So ωB97M-V missed our pass mark (0.5 eV and 15%). On the 26 reactions by which the slabs' methods were checked, the mean absolute error was 0.72 eV (21% of the mean size) in ωB97M-V, 0.85 (25%) in ωB97M(2) and 0.32 (9.4%) in CCSD(T). On the 3 that burn ligands, the mean absolute error was 1.68 eV (2.7% of the mean size) in ωB97M-V, 1.68 (2.7%) in ωB97M(2) and 0.32 (2.1%) in CCSD(T) (on the 1 that gave a value). No scored case had Rh or Ir. The double hybrid ωB97M(2) can break down on Ni and Co complexes: it gives 4.0 eV for Ni(CO)4 → Ni + 4 CO, over twice CCSD(T)'s 1.9. No scored case had Co.", "enthalpy_at_25_°C_eV": {"ωB97M-V": 0.17, "ωB97M(2)": 3.27}}}, "doses": [{"dose": "CoCp(CO)2", "sum": "CoCp(CO)2(g) + CCHCC* → Co(s) + CpH(g) + 2 CO(g) + 4 C*", "steps": [{"step": "CoCp(CO)2(g) → CoCp(CO)2*", "rev-vdW-DF2": [-2.57, 0.0, 3.8, 3.7, 3.7], "r²SCAN+rVV10": [-2.7, 0.0, 3.8, 3.7, 3.7], "optB88-vdW": [-2.45, 0.0, 3.8, 3.7, 3.7], "RPBE": [-0.46, 0.0, 2.6, 1.9, 1.4]}, {"step": "CoCp(CO)2* → CoCp(CO)* + CO*", "rev-vdW-DF2": [-0.28, 0.16, 11.4, 11.7, 11.9], "r²SCAN+rVV10": [-0.15, 0.21, 10.9, 11.3, 11.5], "optB88-vdW": [-0.33, 0.13, 11.7, 12.0, 12.1], "RPBE": [-0.56, 0.12, 11.9, 12.1, 12.2], "bonds_at_the_saddle": "Co–C 2.24 Å", "log10_prefactor": 13.1}, {"step": "CoCp(CO)* → Co(Cp)* + CO*", "rev-vdW-DF2": [0.2, 0.35, 9.2, 9.9, 10.4], "r²SCAN+rVV10": [0.2, 0.41, 8.5, 9.3, 9.9], "optB88-vdW": [0.16, 0.29, 9.8, 10.4, 10.8], "RPBE": [0.03, 0.27, 10.1, 10.6, 11.0], "bonds_at_the_saddle": "Co–C 2.51 Å", "log10_prefactor": 13.0}, {"step": "Co(Cp)* → Co* + (Cp)*", "rev-vdW-DF2": [0.11, 0.52, 7.3, 8.1, 8.6], "r²SCAN+rVV10": [0.1, 0.55, 7.0, 7.9, 8.5], "optB88-vdW": [0.24, 0.66, 5.8, 6.9, 7.6], "RPBE": [0.72, -0.3, 1.8, 3.3], "bonds_at_the_saddle": "Co–C 2.63 Å", "log10_prefactor": 12.6}, {"step": "CCHCC* → CHC* + C2*", "rev-vdW-DF2": [0.23, 1.18, 1.1, 3.3, 4.8], "r²SCAN+rVV10": [0.07, 1.17, 1.2, 3.4, 4.9], "optB88-vdW": [0.24, 1.2, 0.9, 3.1, 4.6], "RPBE": [0.28, 1.25, 0.4, 2.7, 4.3], "bonds_at_the_saddle": "C–C 1.99 Å", "log10_prefactor": 13.7}, {"step": "CHC* → C2* + H*", "rev-vdW-DF2": [0.48, 1.22, 1.7, 3.8, 5.3], "r²SCAN+rVV10": [0.34, 1.28, 1.1, 3.3, 4.9], "optB88-vdW": [0.49, 1.25, 1.4, 3.5, 5.1], "RPBE": [0.53, 1.31, 0.8, 3.1, 4.7], "bonds_at_the_saddle": "C–H 1.69 Å", "log10_prefactor": 14.6}, {"step": "(Cp)* + H* → CpH*", "rev-vdW-DF2": [0.6, 0.84, 3.9, 5.5, 6.6], "r²SCAN+rVV10": [0.61, 0.91, 3.1, 4.8, 6.0], "optB88-vdW": [0.55, 0.88, 3.5, 5.1, 6.3], "RPBE": [0.48, 0.85, 3.7, 5.3, 6.5], "bonds_at_the_saddle": "C–H 1.42 Å", "log10_prefactor": 12.8}, {"step": "CpH* → CpH(g)", "rev-vdW-DF2": [1.7, 1.7, -0.3, 2.8, 4.9], "r²SCAN+rVV10": [1.83, 1.83, -1.7, 1.6, 3.9], "optB88-vdW": [1.56, 1.56, 1.2, 4.0, 6.0], "RPBE": [0.16, 0.16, 13.0, 13.1, 13.1], "log10_prefactor": 17.7}, {"step": "C2* → 2 C*", "times": "2", "rev-vdW-DF2": [0.29, 1.45, -2.0, 0.7, 2.5], "r²SCAN+rVV10": [1.29, 2.15, -9.4, -5.5, -2.7], "optB88-vdW": [0.31, 1.49, -2.4, 0.3, 2.2], "RPBE": [0.58, 1.64, -4.0, -1.0, 1.1], "bonds_at_the_saddle": "C–C 1.90 Å", "log10_prefactor": 13.4}, {"step": "CO* → CO(g)", "times": "2", "rev-vdW-DF2": [1.79, 1.79, -2.8, 0.4, 2.6], "r²SCAN+rVV10": [1.69, 1.69, -1.8, 1.2, 3.3], "optB88-vdW": [1.71, 1.71, -2.0, 1.0, 3.2], "RPBE": [1.22, 1.22, 3.2, 5.3, 6.8], "log10_prefactor": 16.1}, {"step": "Co* → Co(s)", "reaction_energy_eV": {"rev-vdW-DF2": -1.03, "r²SCAN+rVV10": -0.95, "optB88-vdW": -0.98, "RPBE": -0.94}}]}, {"dose": "CH3CH(CH3)OH", "sum": "1/2 CH3CH(CH3)OH(g) + 4 C* → 1/2 CH3C(CH3)O(g) + CCHCC*", "steps": [{"step": "CH3CH(CH3)OH(g) → CH3CH(CH3)OH*", "times": "1/2", "rev-vdW-DF2": [-0.7, 0.0, 5.0, 5.0, 4.9], "r²SCAN+rVV10": [-0.85, 0.0, 5.0, 5.0, 4.9], "optB88-vdW": [-0.78, 0.0, 5.0, 5.0, 4.9], "RPBE": [0.08, 0.08, 0.0, 0.4, 0.7]}, {"step": "CH3CH(CH3)OH* → CH3CH(CH3)O* + H*", "times": "1/2", "rev-vdW-DF2": [-0.89, 0.73, 6.9, 8.0, 8.7], "r²SCAN+rVV10": [-1.15, 0.71, 7.1, 8.1, 8.9], "optB88-vdW": [-0.87, 0.78, 6.4, 7.6, 8.4], "RPBE": [-0.53, 0.96, 4.5, 6.0, 7.0], "bonds_at_the_saddle": "O–H 1.26 Å", "log10_prefactor": 14.4}, {"step": "CH3CH(CH3)O* → CH3C(CH3)O* + H*", "times": "1/2", "rev-vdW-DF2": [0.31, 0.87, 5.4, 6.7, 7.7], "r²SCAN+rVV10": [0.34, 0.99, 4.1, 5.6, 6.7], "optB88-vdW": [0.4, 0.98, 4.2, 5.8, 6.9], "RPBE": [0.58, 1.12, 2.7, 4.5, 5.8], "bonds_at_the_saddle": "C–H 1.57 Å", "log10_prefactor": 14.3}, {"step": "CH3C(CH3)O* → CH3C(CH3)O(g)", "times": "1/2", "rev-vdW-DF2": [0.92, 0.92, 9.0, 10.6, 11.7], "r²SCAN+rVV10": [1.22, 1.22, 5.8, 7.9, 9.4], "optB88-vdW": [0.93, 0.93, 8.8, 10.5, 11.6], "RPBE": [-0.34, 0.0, 13.0, 13.1, 13.1], "log10_prefactor": 18.7}, {"step": "2 C* → C2*", "times": "2", "rev-vdW-DF2": [-0.29, 1.16, 1.1, 3.2, 4.8], "r²SCAN+rVV10": [-1.29, 0.87, 4.3, 5.9, 7.0], "optB88-vdW": [-0.31, 1.18, 0.9, 3.1, 4.6], "RPBE": [-0.58, 1.06, 2.2, 4.2, 5.5], "bonds_at_the_saddle": "C–C 1.90 Å", "log10_prefactor": 13.5}, {"step": "C2* + H* → CHC*", "rev-vdW-DF2": [-0.48, 0.74, 5.9, 7.3, 8.3], "r²SCAN+rVV10": [-0.34, 0.94, 3.8, 5.6, 6.8], "optB88-vdW": [-0.49, 0.76, 5.7, 7.1, 8.1], "RPBE": [-0.53, 0.78, 5.5, 7.0, 8.0], "bonds_at_the_saddle": "C–H 1.69 Å", "log10_prefactor": 13.9}, {"step": "CHC* + C2* → CCHCC*", "rev-vdW-DF2": [-0.23, 0.95, 2.9, 4.7, 5.9], "r²SCAN+rVV10": [-0.07, 1.1, 1.3, 3.3, 4.8], "optB88-vdW": [-0.24, 0.97, 2.7, 4.5, 5.8], "RPBE": [-0.28, 0.98, 2.6, 4.4, 5.7], "bonds_at_the_saddle": "C–C 1.99 Å", "log10_prefactor": 13.0}]}]}, "competing_reactions": {"fastest_steps_of_each_reactant_and_ligand": {"CoCp(CO)2*": [{"step": "CoCp(CO)2* → CoCp(CO)* + CO*", "values": "as above"}, {"step": "CoCp(CO)2* → Co(cyclo[CCHCHCHCH])(CO)2* + H*", "rev-vdW-DF2": [-0.09, 0.84, 5.9, 7.3, 8.2], "r²SCAN+rVV10": [-0.01, 0.93, 5.1, 6.5, 7.6], "optB88-vdW": [0.01, 0.95, 4.8, 6.3, 7.4], "RPBE": [0.47, 1.12, 3.0, 4.9, 6.1], "bonds_at_the_saddle": "C–H 1.59 Å", "log10_prefactor": 14.7}, {"step": "CoCp(CO)2* → Co(CO)2* + (Cp)*", "note": "Its top isn't a converged saddle, but is held where a learned potential's was.", "rev-vdW-DF2": [-0.07, 1.1, 3.2, 4.6], "r²SCAN+rVV10": [0.06, 1.29, 0.4, 2.6, 4.2], "optB88-vdW": [-0.01, 1.28, 0.5, 2.7, 4.3], "RPBE": [0.21, 1.73, -4.3, -1.2, 0.9], "log10_prefactor": 13.9}, {"step": "CoCp(CO)2* → CoCp(CO)2(g)", "rev-vdW-DF2": [2.57, 2.57, -8.3, -3.6, -0.3], "r²SCAN+rVV10": [2.7, 2.7, -9.7, -4.7, -1.3], "optB88-vdW": [2.45, 2.45, -7.0, -2.5, 0.6], "RPBE": [0.46, 0.46, 13.0, 13.1, 13.1], "log10_prefactor": 19.0}], "CH3CH(CH3)OH*": [{"step": "CH3CH(CH3)OH* → CH3CH(CH3)OH(g)", "rev-vdW-DF2": [0.7, 0.7, 9.6, 10.7, 11.5], "r²SCAN+rVV10": [0.85, 0.85, 8.1, 9.5, 10.4], "optB88-vdW": [0.78, 0.78, 8.8, 10.1, 10.9], "RPBE": [-0.08, 0.0, 13.0, 13.1, 13.1], "log10_prefactor": 16.9}, {"step": "CH3CH(CH3)OH* → CH3CH(CH3)O* + H*", "values": "as above"}, {"step": "CH3CH(CH3)OH* → CH3CH(CH2)OH* + H*", "rev-vdW-DF2": [0.11, 0.86, 4.4, 5.7, 6.7], "r²SCAN+rVV10": [0.01, 0.95, 3.4, 4.9, 6.0], "optB88-vdW": [0.23, 0.96, 3.3, 4.8, 5.9], "RPBE": [0.54, 1.17, 1.0, 3.0, 4.3], "bonds_at_the_saddle": "C–H 1.54 Å", "log10_prefactor": 13.2}], "(Cp)*": [{"step": "(Cp)* → CHCHCHCHCH*", "rev-vdW-DF2": [0.26, 0.79, 4.8, 6.2, 7.1], "r²SCAN+rVV10": [0.16, 0.94, 3.3, 4.9, 6.0], "optB88-vdW": [0.36, 0.86, 4.1, 5.6, 6.6], "RPBE": [0.47, 0.93, 3.3, 4.9, 6.1], "bonds_at_the_saddle": "C–C 2.02 Å", "log10_prefactor": 13.1}, {"step": "(Cp)* → cyclo[CCHCHCHCH]* + H*", "rev-vdW-DF2": [0.62, 1.12, 3.0, 4.9, 6.2], "r²SCAN+rVV10": [0.69, 1.36, 0.4, 2.7, 4.4], "optB88-vdW": [0.66, 1.16, 2.5, 4.5, 5.8], "RPBE": [0.69, 1.21, 2.0, 4.0, 5.5], "bonds_at_the_saddle": "C–H 1.81 Å", "log10_prefactor": 14.7}], "CO*": [{"step": "CO* → CO(g)", "values": "as above"}, {"step": "CO* → C* + O*", "rev-vdW-DF2": [0.54, 2.28, -11.9, -7.7, -4.8], "r²SCAN+rVV10": [0.79, 2.39, -13.0, -8.7, -5.6], "optB88-vdW": [0.55, 2.31, -12.1, -7.9, -5.0], "RPBE": [0.97, 2.62, -15.5, -10.7, -7.3], "bonds_at_the_saddle": "C–O 1.80 Å", "log10_prefactor": 12.4}]}, "the_precursor_alone": {"about": "One dose and purge of the precursor on the clean face at 400 °C, in rev-vdW-DF2's simulation.", "gases_given_off_less_taken_up_per_nm2": {"CO(g)": 6.7, "H2(g)": 6.7, "CoCp(CO)2(g)": -3.4, "C2H2(g)": 0.14, "CpH(g)": 0.016}, "left_on_each_nm2": {"C*": 4.0, "CCHCC*": 3.1}, "one_of_its_routes": "CoCp(CO)2(g) → Co(s) + CCHCC* + 2 CO(g) + 2 H2(g) + C*", "steps": [{"step": "CoCp(CO)2(g) → CoCp(CO)2*", "values": "as above"}, {"step": "CoCp(CO)2* → CoCp(CO)* + CO*", "values": "as above"}, {"step": "CoCp(CO)* → Co(Cp)* + CO*", "values": "as above"}, {"step": "Co(Cp)* → Co* + (Cp)*", "values": "as above"}, {"step": "(Cp)* → CHCHCHCHCH*", "values": "as above"}, {"step": "CHCHCHCHCH* → CHCHCHCHC* + H*", "rev-vdW-DF2": [-0.18, 0.32, 10.5, 11.0, 11.4], "r²SCAN+rVV10": [0.11, 0.69, 6.6, 7.8, 8.6], "optB88-vdW": [-0.21, 0.32, 10.5, 11.0, 11.4], "RPBE": [-0.18, 0.37, 10.0, 10.6, 11.0], "bonds_at_the_saddle": "C–H 1.63 Å", "log10_prefactor": 13.9}, {"step": "CHCHCHCHC* → CHCHCCHC* + H*", "rev-vdW-DF2": [0.07, 0.57, 8.5, 9.3, 9.9], "r²SCAN+rVV10": [0.12, 0.66, 7.5, 8.5, 9.2], "optB88-vdW": [0.15, 0.66, 7.5, 8.5, 9.2], "RPBE": [0.22, 0.74, 6.7, 7.8, 8.6], "bonds_at_the_saddle": "C–H 1.63 Å", "log10_prefactor": 14.3}, {"step": "CHCHCCHC* → CHCCHC* + CH*", "rev-vdW-DF2": [0.11, 1.13, 1.8, 3.9, 5.3], "r²SCAN+rVV10": [0.35, 1.35, -0.5, 1.9, 3.6], "optB88-vdW": [0.16, 1.21, 1.0, 3.2, 4.7], "RPBE": [0.17, 1.21, 0.9, 3.1, 4.7], "bonds_at_the_saddle": "C–C 1.97 Å", "log10_prefactor": 13.8}, {"step": "CHCCHC* → CCHCC* + H*", "rev-vdW-DF2": [0.37, 1.17, 2.4, 4.4, 5.8], "r²SCAN+rVV10": [0.25, 1.31, 0.9, 3.1, 4.7], "optB88-vdW": [0.38, 1.19, 2.2, 4.2, 5.6], "RPBE": [0.41, 1.26, 1.5, 3.6, 5.1], "bonds_at_the_saddle": "C–H 1.69 Å", "log10_prefactor": 14.7}, {"step": "CO* → CO(g)", "times": "2", "values": "as above"}, {"step": "CH* → C* + H*", "rev-vdW-DF2": [0.28, 1.03, 3.3, 5.1, 6.3], "r²SCAN+rVV10": [0.4, 1.22, 1.3, 3.4, 4.9], "optB88-vdW": [0.33, 1.09, 2.7, 4.5, 5.9], "RPBE": [0.44, 1.2, 1.6, 3.6, 5.1], "bonds_at_the_saddle": "C–H 1.66 Å", "log10_prefactor": 14.2}, {"step": "2 H* → H2*, with no saddle by assumption", "times": "2", "note": "Many starts of H2* fell apart as they relaxed on the learned potential PET-MAD, so the simulation lets it split and rejoin with no saddle, beside any path that has one. DFT didn't test that.", "reaction_energy_eV": {"rev-vdW-DF2": 0.81, "r²SCAN+rVV10": 0.94, "optB88-vdW": 0.78, "RPBE": 0.78}}, {"step": "H2* → H2(g)", "times": "2", "rev-vdW-DF2": [0.29, 0.29, 11.6, 12.0, 12.3], "r²SCAN+rVV10": [0.34, 0.34, 11.0, 11.6, 11.9], "optB88-vdW": [0.22, 0.22, 12.4, 12.7, 12.9], "RPBE": [0.02, 0.02, 13.0, 13.1, 13.1], "log10_prefactor": 14.6}, {"step": "Co* → Co(s)", "values": "as above"}]}, "by_thermodynamics": {"about": "Each reactant's most favourable overall reaction by itself or with the film, whatever its rate, among the calculated solids and this network's gases, by rev-vdW-DF2's free energy at 300 °C.", "CoCp(CO)2": {"reaction": "CoCp(CO)2(g) → Co(s) + 19/4 C(s) + CO2(g) + 5/4 CH4(g)", "electronic energy, and free energy at 200, 300 and 400 °C with each gas at 1 bar, in eV": {"rev-vdW-DF2": [-3.09, -3.58, -3.67, -3.76], "r²SCAN+rVV10": [-3.39, -3.88, -3.97, -4.06], "optB88-vdW": [-3.12, -3.61, -3.7, -3.79], "RPBE": [-2.35, -2.84, -2.94, -3.02]}, "agreement": "The functionals agree on the sign at 300 °C, where they differ by up to 1.03 eV, or 29% of its mean size."}, "CH3CH(CH3)OH": {"reaction": "CH3CH(CH3)OH(g) → 1/2 C(s) + 1/2 CO2(g) + 2 CH4(g)", "electronic energy, and free energy at 200, 300 and 400 °C with each gas at 1 bar, in eV": {"rev-vdW-DF2": [-0.65, -1.7, -1.89, -2.07], "r²SCAN+rVV10": [-0.63, -1.68, -1.87, -2.05], "optB88-vdW": [-0.7, -1.75, -1.94, -2.12], "RPBE": [-0.94, -1.99, -2.18, -2.36]}, "agreement": "The functionals agree on the sign at 300 °C, where they differ by up to 0.31 eV, or 16% of its mean size."}}, "decomposition_in_the_gas": {"method": "Single points in Gaussian bases in our DFT code, on PBE0-D3(BJ) structures, for the single steps that a search with the learned potential OrbMol-v2 found likeliest. Saddles have transition-state theory's rates, and bonds that break without one a ceiling, from rejoining at every collision. The rates are for 10 Pa of the vapour in 100 Pa of N2, and are forward ones alone, so less is lost where the products rejoin. Surfaces, chains and routes of several steps aren't counted, and can be far faster. Against 5 measured rates of silanes' and aluminium alkyls' eliminations at high pressure, the rates were off by a mean factor of 18.1 in ωB97M-V, 19.8 in PBE0-D3(BJ) and 86.0 in r²SCAN-D4. As free-energy barriers, in ωB97M-V, 8 differences between them of over 0.2 eV (0.68 on average) were 29% off, and 100% had the right sign. So ωB97M-V missed our pass mark (tenfold, with differences under 50% off and 85% right in sign). No transition metal's rate was checked, nor the slowing at low pressure. These rates aren't in the simulation.", "CoCp(CO)2": {"fastest_at_400_°C": "CoCp(CO)2 → CoCp(CO) + CO", "doubts": ["Some of these results are doubtful; see the notes after them."], "log10 of a ceiling on the calculated channels' forward rate per second at 200, 300 and 400 °C": {"ωB97M-V": [4.1, 5.4, 6.0], "PBE0-D3(BJ)": [2.8, 4.5, 5.5], "r²SCAN-D4": [-2.6, 1.0, 3.4], "ωB97M(2)": [-14.5, -8.8, -4.8], "CCSD(T)": [-1.1, 2.2, 4.2]}, "notes_on_the_results": {"doubts": ["The fastest channel, CoCp(CO)2 → CoCp(CO) + CO, needs a change of spin, so its real rate may be lower by many powers of ten.", "ωB97M-V's energy of CoCp(CO)2 → CoCp(CO) + CO is 66 kJ/mol below CCSD(T)'s 187 (both electronic), so the main value is unsure.", "The energy of CoCp(CO)2 → CoCp(CO) + CO by ωB97M(2) lies 108 kJ/mol outside the other functionals' 121 to 201 (all electronic). Either side may be wrong."]}}, "CH3CH(CH3)OH": {"fastest_at_400_°C": "CH3CH(CH3)OH → CH3CHCH2 + H2O", "log10 of the calculated channels' forward rate per second at 200, 300 and 400 °C": {"ωB97M-V": [-16.1, -10.9, -7.3], "PBE0-D3(BJ)": [-15.7, -10.5, -6.9], "r²SCAN-D4": [-14.0, -9.2, -5.6], "ωB97M(2)": [-16.6, -11.3, -7.6], "CCSD(T)": [-16.9, -11.6, -7.8]}}}}, "simulated_growth": {"about": "Simulated every 25 °C. Growth is the metal's atoms a nm² in the last cycle, and counts from 0.15. It's unlimited, as in chemical vapour deposition, if it's over 30 or if a dose of the precursor by itself still deposits over a quarter as much after 200 to 1,900 s of it, on the shared steps, which lack any traps or routes that this cycle's add. That deposit may then still be changing, by tenfold or more. What one reactant deposits otherwise is named at about that share, and etching is a net loss of the metal. Such rates assume an endless supply of gas. Self-limited growth needn't be saturated, since the cycle may clear the residues that stop a reactant by itself. A window is where growth is self-limited, the metal's share of the deposit is within 9 at.% of the film's, the precursor doesn't go on depositing with its residues, and no foreign solid is named. One is named only if it's favoured at the end of every dose (in unlimited growth, of the precursor's), among the elements and the incomplete set of compounds, nearly all binary, that were calculated. The face also has to hold over one atom a nm² of each of its foreign elements, even if only in whole ligands, so a solid may be favoured within a window too. Of several, the one that gains most for each of its atoms is named, though another may be more stable. All four functionals put every checked deposition from a halide, a carbonyl or RuO4 too far uphill, by about half of its enthalpy's mean size, so a lack of growth, or etching, may be false even where they agree.", "doubt": "With no Hubbard U, rev-vdW-DF2 forms CoO from its elements with a static energy of -1.58 eV, 32% less in size than r²SCAN+rVV10's -2.33, so it may miss an oxide. The precursor's carbon has no sink in the model's main runs, so any that stays shuts the face, and limits the growth by assumption. A lack of deposition by the precursor alone, or a window's upper end, is therefore no sign that it's stable. In the other limit, if its carbon can also become graphite with no barrier, which may be too easy, the precursor alone first goes on depositing at 225 °C in rev-vdW-DF2. Only bare C atoms and chains become graphite, so any other fragments can jam the face, and delay that by over 100 K. Near or below the simulated amounts of C*, DFT's layers rebuild the face or react, so their saturation is unsure, and a real face may go on reacting.", "rev-vdW-DF2": {"outcomes": {"50 to 650 °C": "no growth of Co, with solid C favoured"}, "°C": [100, 150, 200, 250, 300, 350, 400], "Co in a cycle": [0, 0, 0, 0, 0, 0, 0], "Co from the precursor alone, with no sink for its carbon": [0, 0, 0, 0, 0, 0, 0], "Co from the precursor alone, if its residues can form solids, and its carbon graphite, with no barrier": [0, 0, 0.018, 4.1, 6.5, 16, 150], "C left in broken ligands by its first dose": [9.5, 17, 17, 17, 16, 16, 16], "at_400_°C_where_the_cycles_give_no_growth": {"left_on_each_nm2": {"C*": 6.3, "CCHCC*": 2.4}}}, "r²SCAN+rVV10": {"outcomes": {"50 to 650 °C": "no growth of Co, with solid C favoured"}, "°C": [100, 150, 200, 250, 300, 350, 400], "Co in a cycle": [0, 0, 0, 0, 0, 0, 0], "Co from the precursor alone, with no sink for its carbon": [0, 0, 0, 0, 0, 0, 0], "Co from the precursor alone, if its residues can form solids, and its carbon graphite, with no barrier": [0, 0, 0, 0.029, 6.4, 10, 55], "earlier_cycles_that_did_grow_where_the_last_doesn't,_if_ten_or_more": {"75 °C": 21}, "C left in broken ligands by its first dose": [11, 18, 18, 18, 17, 17, 17], "at_400_°C_where_the_cycles_give_no_growth": {"left_on_each_nm2": {"CCHCC*": 3.6, "C*": 1.8, "C2*": 0.36}, "most_limiting_step": "The face is still slowly filling with C, of which the doses remove less than they bring."}}, "optB88-vdW": {"outcomes": {"50 to 650 °C": "no growth of Co, with solid C favoured"}, "°C": [100, 150, 200, 250, 300, 350, 400], "Co in a cycle": [0, 0, 0, 0, 0, 0, 0], "Co from the precursor alone, with no sink for its carbon": [0, 0, 0, 0, 0, 0, 0], "Co from the precursor alone, if its residues can form solids, and its carbon graphite, with no barrier": [0, 0, 0, 0.14, 4.4, 17, 150], "C left in broken ligands by its first dose": [10, 17, 17, 17, 17, 16, 16], "at_400_°C_where_the_cycles_give_no_growth": {"left_on_each_nm2": {"C*": 4.5, "CCHCC*": 3.0}}}, "RPBE": {"outcomes": {"50 °C": "no growth of Co", "75 to 650 °C": "no growth of Co, with solid C favoured"}, "°C": [100, 150, 200, 250, 300, 350, 400], "Co in a cycle": [0.0097, 0.011, 0.011, 0, 0, 0, 0.02], "Co from the precursor alone, with no sink for its carbon": [0, 0.023, 0.014, 0.015, 0, 0, 0], "Co from the precursor alone, if its residues can form solids, and its carbon graphite, with no barrier": [0, 0.023, 0.014, 0.079, 0.82, 3.6, 32], "still_changing_in_the_last_cycle": "375 to 400 and 625 to 650 °C", "C left in broken ligands by its first dose": [0.02, 1.2, 10, 8.2, 7.4, 8.8, 9.8], "at_400_°C_where_the_cycles_give_no_growth": {"left_on_each_nm2": {"CCHCC*": 3.3, "C*": 2.6, "C2*": 0.22}}}, "rev-vdW-DF2, if every adsorbate crowds every other": {"50 to 650 °C": "no growth of Co, with solid C favoured"}}, "one_simulated_cycle": {"about": "Cycle 100 of rev-vdW-DF2's simulation at 400 °C, on each nm². Only the largest amounts are given.", "doses": [{"dose": "CoCp(CO)2", "gases_given_off_less_taken_up": {}, "left_after_its_purge": {"C*": 6.3, "CCHCC*": 2.4}}, {"dose": "CH3CH(CH3)OH", "gases_given_off_less_taken_up": {}, "left_after_its_purge": {"C*": 6.3, "CCHCC*": 2.4}}]}, "simulated_window_up_to_400_°C": {"rev-vdW-DF2": "none", "r²SCAN+rVV10": "none", "optB88-vdW": "none", "RPBE": "none", "agreement": "No functional has one.", "rev-vdW-DF2, if every adsorbate crowds every other": "none"}}